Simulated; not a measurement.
{"formula": "C12H25NO5", "space_group": "P1", "property": "electric field gradients and quadrupole couplings", "method": {"name": "r²SCAN+rVV10", "program": "dft", "known_error": "In our tests on 74 crystals, 83 quadrupole couplings of various elements lay typically 10% from the measured ones, and within 25% four times in five, though small ones can be far off."}, "notes": ["The gradients are for atoms at rest. Vzz is the tensor's principal value of largest size. A coupling is the size of eQVzz/h, for the isotope's tabulated quadrupole moment Q (Stone, IAEA, INDC(NDS)-0833, 2021). A site's number counts its element's sites in the structure's order.", "Our tests had no ²H, and no ¹⁴N in a molecule. Where water or a CH₃, NH₃ or NH₄ group turns, a measured coupling is an average, and can be far smaller.", "The remaining notes are on the crystal's structure and ground state.", "In a crystal of molecules, the gap in r²SCAN+rVV10 was typically 35 to 45% narrower than by G₀W₀ in our tests."], "caution": "Some of these results are doubtful; see the notes after them.", "structure": {"cell": {"a": 6.086, "b": 7.546, "c": 7.886, "alpha": 102.24, "beta": 90.25, "gamma": 106.8}, "sites": [["C", "1a", 0, 0, 0], ["C", "1a", -0.0004, 0.9337, 0.6673], ["C", "1a", 0.03, 0.8647, 0.8338], ["C", "1a", 0.0477, 0.2894, 0.7311], ["C", "1a", 0.1394, 0.1294, 0.6395], ["C", "1a", 0.2611, 0.8233, 0.8484], ["C", "1a", 0.3986, 0.183, 0.6773], ["C", "1a", 0.4515, 0.7963, 0.3253], ["C", "1a", 0.501, 0.6226, 0.3685], ["C", "1a", 0.6236, 0.5296, 0.2218], ["C", "1a", 0.6758, 0.3639, 0.2727], ["C", "1a", 0.8376, 0.6762, 0.8143], ["H", "1a", 0.0268, 0.8263, 0.5588], ["H", "1a", 0.0737, 0.3115, 0.8716], ["H", "1a", 0.1371, 0.421, 0.6931], ["H", "1a", 0.1438, 0.1302, 0.0323], ["H", "1a", 0.1709, 0.0099, 0.3777], ["H", "1a", 0.175, 0.2411, 0.413], ["H", "1a", 0.1665, 0.5345, 0.3752], ["H", "1a", 0.2594, 0.7456, 0.9509], ["H", "1a", 0.2914, 0.7363, 0.7261], ["H", "1a", 0.4059, 0.9522, 0.8825], ["H", "1a", 0.4411, 0.2144, 0.817], ["H", "1a", 0.4688, 0.0698, 0.6145], ["H", "1a", 0.483, 0.3105, 0.6301], ["H", "1a", 0.5149, 0.4841, 0.1006], ["H", "1a", 0.5728, 0.091, 0.2434], ["H", "1a", 0.617, 0.6711, 0.4865], ["H", "1a", 0.6684, 0.6999, 0.8205], ["H", "1a", 0.7857, 0.6335, 0.2079], ["H", "1a", 0.8184, 0.9289, 0.6524], ["H", "1a", 0.8413, 0.5796, 0.6904], ["H", "1a", 0.8586, 0.6065, 0.9187], ["H", "1a", 0.8398, 0.0365, 0.9901], ["H", "1a", 0.8644, 0.2572, 0.697], ["H", "1a", 0.9276, 0.0676, 0.4079], ["H", "1a", 0.991, 0.9293, 0.1081], ["O", "1a", 0.2456, 0.7907, 0.3068], ["O", "1a", 0.2967, 0.4906, 0.4], ["O", "1a", 0.5356, 0.1971, 0.1954], ["O", "1a", 0.6249, 0.9335, 0.3133], ["O", "1a", 0.8307, 0.3849, 0.3815], ["N", "1a", 0.1011, 0.1123, 0.4456]], "relaxed_in": "r²SCAN+rVV10", "starting_structure": "a measured one from the Crystallography Open Database"}, "values": {"sites": {"C1": {"Vzz_1e21_V_per_m2": 0.45, "asymmetry": 0.28}, "C2": {"Vzz_1e21_V_per_m2": 0.76, "asymmetry": 0.73}, "C3": {"Vzz_1e21_V_per_m2": 0.37, "asymmetry": 0.29}, "C4": {"Vzz_1e21_V_per_m2": 0.84, "asymmetry": 0.27}, "C5": {"Vzz_1e21_V_per_m2": 3.74, "asymmetry": 0.06}, "C6": {"Vzz_1e21_V_per_m2": 0.54, "asymmetry": 0.55}, "C7": {"Vzz_1e21_V_per_m2": 0.71, "asymmetry": 0.22}, "C8": {"Vzz_1e21_V_per_m2": 3.86, "asymmetry": 0.34}, "C9": {"Vzz_1e21_V_per_m2": 3.26, "asymmetry": 0.41}, "C10": {"Vzz_1e21_V_per_m2": -0.96, "asymmetry": 0.52}, "C11": {"Vzz_1e21_V_per_m2": 3.91, "asymmetry": 0.75}, "C12": {"Vzz_1e21_V_per_m2": 0.53, "asymmetry": 0.57}, "H1": {"Vzz_1e21_V_per_m2": 2.6, "asymmetry": 0.06, "isotope": "2H", "quadrupole_coupling_size_MHz": 0.179, "highest_NQR_line_MHz": 0.137}, "H2": {"Vzz_1e21_V_per_m2": 2.84, "asymmetry": 0.03, "isotope": "2H", "quadrupole_coupling_size_MHz": 0.196, "highest_NQR_line_MHz": 0.149}, "H3": {"Vzz_1e21_V_per_m2": 2.77, "asymmetry": 0.04, "isotope": "2H", "quadrupole_coupling_size_MHz": 0.192, "highest_NQR_line_MHz": 0.146}, "H4": {"Vzz_1e21_V_per_m2": 2.8, "asymmetry": 0.02, "isotope": "2H", "quadrupole_coupling_size_MHz": 0.194, "highest_NQR_line_MHz": 0.146}, "H5": {"Vzz_1e21_V_per_m2": 2.48, "asymmetry": 0.03, "isotope": "2H", "quadrupole_coupling_size_MHz": 0.171, "highest_NQR_line_MHz": 0.13}, "H6": {"Vzz_1e21_V_per_m2": 2.69, "asymmetry": 0.03, "isotope": "2H", "quadrupole_coupling_size_MHz": 0.186, "highest_NQR_line_MHz": 0.141}, "H7": {"Vzz_1e21_V_per_m2": 3.66, "asymmetry": 0.12, "isotope": "2H", "quadrupole_coupling_size_MHz": 0.253, "highest_NQR_line_MHz": 0.197}, "H8": {"Vzz_1e21_V_per_m2": 2.77, "asymmetry": 0.03, "isotope": "2H", "quadrupole_coupling_size_MHz": 0.191, "highest_NQR_line_MHz": 0.145}, "H9": {"Vzz_1e21_V_per_m2": 2.76, "asymmetry": 0.02, "isotope": "2H", "quadrupole_coupling_size_MHz": 0.191, "highest_NQR_line_MHz": 0.144}, "H10": {"Vzz_1e21_V_per_m2": 2.85, "asymmetry": 0.03, "isotope": "2H", "quadrupole_coupling_size_MHz": 0.197, "highest_NQR_line_MHz": 0.149}, "H11": {"Vzz_1e21_V_per_m2": 2.81, "asymmetry": 0.02, "isotope": "2H", "quadrupole_coupling_size_MHz": 0.194, "highest_NQR_line_MHz": 0.147}, "H12": {"Vzz_1e21_V_per_m2": 2.8, "asymmetry": 0.04, "isotope": "2H", "quadrupole_coupling_size_MHz": 0.193, "highest_NQR_line_MHz": 0.147}, "H13": {"Vzz_1e21_V_per_m2": 2.74, "asymmetry": 0.04, "isotope": "2H", "quadrupole_coupling_size_MHz": 0.19, "highest_NQR_line_MHz": 0.144}, "H14": {"Vzz_1e21_V_per_m2": 2.76, "asymmetry": 0.03, "isotope": "2H", "quadrupole_coupling_size_MHz": 0.191, "highest_NQR_line_MHz": 0.144}, "H15": {"Vzz_1e21_V_per_m2": 1.76, "asymmetry": 0.15, "isotope": "2H", "quadrupole_coupling_size_MHz": 0.122, "highest_NQR_line_MHz": 0.096}, "H16": {"Vzz_1e21_V_per_m2": 2.63, "asymmetry": 0.05, "isotope": "2H", "quadrupole_coupling_size_MHz": 0.182, "highest_NQR_line_MHz": 0.139}, "H17": {"Vzz_1e21_V_per_m2": 2.77, "asymmetry": 0.03, "isotope": "2H", "quadrupole_coupling_size_MHz": 0.191, "highest_NQR_line_MHz": 0.145}, "H18": {"Vzz_1e21_V_per_m2": 2.72, "asymmetry": 0.0, "isotope": "2H", "quadrupole_coupling_size_MHz": 0.188, "highest_NQR_line_MHz": 0.141}, "H19": {"Vzz_1e21_V_per_m2": 2.67, "asymmetry": 0.05, "isotope": "2H", "quadrupole_coupling_size_MHz": 0.184, "highest_NQR_line_MHz": 0.141}, "H20": {"Vzz_1e21_V_per_m2": 2.71, "asymmetry": 0.02, "isotope": "2H", "quadrupole_coupling_size_MHz": 0.187, "highest_NQR_line_MHz": 0.142}, "H21": {"Vzz_1e21_V_per_m2": 2.82, "asymmetry": 0.03, "isotope": "2H", "quadrupole_coupling_size_MHz": 0.195, "highest_NQR_line_MHz": 0.148}, "H22": {"Vzz_1e21_V_per_m2": 2.78, "asymmetry": 0.03, "isotope": "2H", "quadrupole_coupling_size_MHz": 0.192, "highest_NQR_line_MHz": 0.146}, "H23": {"Vzz_1e21_V_per_m2": 2.81, "asymmetry": 0.05, "isotope": "2H", "quadrupole_coupling_size_MHz": 0.194, "highest_NQR_line_MHz": 0.148}, "H24": {"Vzz_1e21_V_per_m2": 2.77, "asymmetry": 0.05, "isotope": "2H", "quadrupole_coupling_size_MHz": 0.191, "highest_NQR_line_MHz": 0.146}, "H25": {"Vzz_1e21_V_per_m2": 2.82, "asymmetry": 0.05, "isotope": "2H", "quadrupole_coupling_size_MHz": 0.195, "highest_NQR_line_MHz": 0.148}, "O1": {"Vzz_1e21_V_per_m2": -12.4, "asymmetry": 0.41, "isotope": "17O", "quadrupole_coupling_size_MHz": 7.69, "highest_NQR_line_MHz": 2.24}, "O2": {"Vzz_1e21_V_per_m2": -16.4, "asymmetry": 0.93, "isotope": "17O", "quadrupole_coupling_size_MHz": 10.2, "highest_NQR_line_MHz": 2.72}, "O3": {"Vzz_1e21_V_per_m2": 11.7, "asymmetry": 0.06, "isotope": "17O", "quadrupole_coupling_size_MHz": 7.27, "highest_NQR_line_MHz": 2.18}, "O4": {"Vzz_1e21_V_per_m2": -11.0, "asymmetry": 0.86, "isotope": "17O", "quadrupole_coupling_size_MHz": 6.82, "highest_NQR_line_MHz": 1.85}, "O5": {"Vzz_1e21_V_per_m2": -14.3, "asymmetry": 0.13, "isotope": "17O", "quadrupole_coupling_size_MHz": 8.86, "highest_NQR_line_MHz": 2.65}, "N": {"Vzz_1e21_V_per_m2": 1.79, "asymmetry": 0.21, "Vzz_axis": "towards a neighbouring C", "isotope": "14N", "quadrupole_coupling_size_MHz": 0.883, "highest_NQR_line_MHz": 0.709}}}, "ground_state": {"method": "r²SCAN+rVV10", "program": "dft", "energy_above_hull_meV_per_atom": 81, "magnetic_order": "none"}, "notes_on_the_results": {"notes": ["By Löwdin's projections, N's p orbital along the axis of Vzz holds 1.28 electrons, and the two across it 1.41 each on average. These counts move charge from anions to cations, so they compare only between sites with like neighbours, and to about 0.03 electron. In our tests an imbalance of under 0.2 electron followed the gradient poorly.", "Where the asymmetry is near 1, Vzz's sign and axis say little."]}, "run_times": {"this_property": ["r²SCAN+rVV10 single point with electric field gradients (43 atoms, 112 k-points): 24 s on 16 vCPUs (AMD EPYC).", "r²SCAN+rVV10 single point (43 atoms, 112 k-points): 32 s on 16 vCPUs (AMD EPYC).", "Together these used 15 vCPU-minutes."]}}